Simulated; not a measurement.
{"material": "amorphous Y₀.₇Si₀.₃O₁.₆₅ on Ga₂AsSb", "family": "amorphous insulators on silicon, germanium and other cubic channels", "design": {"channel": "Ga2AsSb", "host": "Y", "guest": "Si", "share": 0.3, "nitrogen": 0}, "what": "one periodic stack of amorphous Y₀.₇Si₀.₃O₁.₆₅ and Ga₂AsSb(001), with two interfaces", "formula": "Ga48Y38As20O101Sb20Si16", "method": "A stack is periodic, with two abrupt interfaces on Ga₂AsSb(001), and has no native oxide, interlayer, hydrogen or fixed charge. Both of the channel's faces end in Ga. The insulator has just enough extra anions to take the electrons of the faces' cut bonds. The channel is an unstrained, ordered cell of eight atoms, and not a random alloy. The insulator was melted and quenched between the faces by the learned potential PET-MAD, with every mass set to 25 u, under restraints that keep the channel whole, its back bonds free of anions, the anions apart and the film unpolarised. Then r²SCAN relaxed it for up to about eight steps at one k-point, with the channel's inner planes held, and lined up the two sides by the potentials at their atoms. The insulator's edges are medians over 6 cells of the glass alone, which PET-MAD quenched and r²SCAN relaxed. They are from PBE0 with 1/ε∞ of exact exchange, in one snapshot of PET-MAD's zero-point and 300 K vibrations. The channel's edges are HSE06's at r²SCAN's lattice, with the valence edge raised as spin–orbit coupling raises r²SCAN's. The code is our DFT code, but for the channel's lattice and spin–orbit shift and the glass's ε∞, which are VASP's.", "check_against_measurements": {"summary": "This method failed its check, against internal photoemission from one group on 12 channels and photoemission from seven groups on silicon. Between channels, a change in the insulator's conduction edge over the channel's valence edge was 0.68 eV off (root mean square), where 0.5 was allowed and predicting no change gives 0.70. A change of insulator was 0.69 eV off for electrons, against 0.64, and 0.87 for holes, against 0.92. Without silica, both were about twice as far off as predicting no change. Against internal photoemission, the conduction edges of insulators other than silica lay 0.5 eV too low on silicon, on average, and 0.5 eV too high on germanium. Barriers for holes were 0.7 eV too high on average, and Al₂O₃'s and HfO₂'s on silicon 0.9 to 2.3 eV too high. Nine of the alloy channels weren't compared, SiGe among them. The channel's gap, which the barrier for electrons subtracts, is unchecked, as are the density, the permittivity and the bonds.", "properties": {}}, "caveats": ["The potential feels no long-range field, and it sets where the ions near the interface end up, and so the interface's dipole. Melting eight pairs again in r²SCAN moved their mean barriers by up to 0.7 eV, and the standard errors leave that out.", "A stack has a gap if r²SCAN gives it over 0.3 eV at its one k-point. The others are averaged in, and the mean is unsound if they are the majority.", "By our own rule, a cell is partly crystallised if its cations' strongest Bragg peak is over half a perfect crystal's. Glassy ones have 0.15 to 0.4 of it, and some lie between.", "The hybrid's gaps of these glasses can miss those of real films by about 2 eV either way. Silica's is 9.9 eV against a measured 8.9 (Afanas'ev and Stesmans, 2000)."], "this_stack": {"electron_barrier_ev": 2.754, "hole_barrier_ev": 3.392, "r2scan_gap_at_one_k_point_ev": 1.283}, "mean_of_all_stacks": {"electron_barrier_ev": 2.534, "hole_barrier_ev": 3.611, "percent_with_a_gap": 100.0}, "partly_crystallised": false, "strongest_bragg_peak_of_the_cations": 0.163, "mean_atom_of_the_channel_faces": {"bonds_to_insulator_anions": 1.938, "bonds_to_insulator_cations": 0.062, "bonds_along_the_face": 0.0, "share_with_under_four_bonds": 0.062}, "largest_force_left_ev_angstrom": 0.104, "quench_ps": 13.8, "structure_from_learned_potential": {"lattice_angstrom": [[11.814, 0.0, 0.0], [0.0, 11.814, 0.0], [0.0, 0.0, 32.747]], "sites_fractional": [["Ga", 0.0368, 0.0195, 0.459], ["Ga", 0.2284, 0.2389, 0.4619], ["Ga", 0.9912, 0.5016, 0.452], ["Ga", 0.2838, 0.7981, 0.4597], ["Ga", 0.486, 0.9997, 0.4515], ["Ga", 0.7706, 0.2899, 0.4483], ["Ga", 0.5154, 0.5184, 0.4492], ["Ga", 0.7039, 0.7362, 0.454], ["As", 0.1274, 0.3797, 0.4127], ["Sb", 0.3661, 0.1375, 0.4071], ["As", 0.1346, 0.8837, 0.4109], ["Sb", 0.3721, 0.6401, 0.4088], ["As", 0.6252, 0.3822, 0.4053], ["Sb", 0.8794, 0.1227, 0.4119], ["As", 0.6147, 0.878, 0.408], ["Sb", 0.8695, 0.6398, 0.408], ["Ga", 0.0104, 0.2515, 0.3643], ["Ga", 0.2423, 0.0047, 0.3617], ["Ga", 0.0139, 0.7556, 0.3634], ["Ga", 0.2418, 0.5026, 0.364], ["Ga", 0.5103, 0.2512, 0.3617], ["Ga", 0.7416, 0.0017, 0.3635], ["Ga", 0.5082, 0.7509, 0.3607], ["Ga", 0.7449, 0.5067, 0.361], ["As", 0.125, 0.125, 0.3157], ["Sb", 0.375, 0.375, 0.3157], ["As", 0.125, 0.625, 0.3157], ["Sb", 0.375, 0.875, 0.3157], ["As", 0.625, 0.125, 0.3157], ["Sb", 0.875, 0.375, 0.3157], ["As", 0.625, 0.625, 0.3157], ["Sb", 0.875, 0.875, 0.3157], ["Ga", 0.0087, 0.0, 0.2706], ["Ga", 0.2413, 0.25, 0.2706], ["Ga", 0.0087, 0.5, 0.2706], ["Ga", 0.2413, 0.75, 0.2706], ["Ga", 0.5087, 0.0, 0.2706], ["Ga", 0.7413, 0.25, 0.2706], ["Ga", 0.5087, 0.5, 0.2706], ["Ga", 0.7413, 0.75, 0.2706], ["As", 0.125, 0.375, 0.2255], ["Sb", 0.375, 0.125, 0.2255], ["As", 0.125, 0.875, 0.2255], ["Sb", 0.375, 0.625, 0.2255], ["As", 0.625, 0.375, 0.2255], ["Sb", 0.875, 0.125, 0.2255], ["As", 0.625, 0.875, 0.2255], ["Sb", 0.875, 0.625, 0.2255], ["Ga", 0.0087, 0.25, 0.1804], ["Ga", 0.2413, 0.0, 0.1804], ["Ga", 0.0087, 0.75, 0.1804], ["Ga", 0.2413, 0.5, 0.1804], ["Ga", 0.5087, 0.25, 0.1804], ["Ga", 0.7413, 0.0, 0.1804], ["Ga", 0.5087, 0.75, 0.1804], ["Ga", 0.7413, 0.5, 0.1804], ["As", 0.125, 0.125, 0.1353], ["Sb", 0.375, 0.375, 0.1353], ["As", 0.125, 0.625, 0.1353], ["Sb", 0.375, 0.875, 0.1353], ["As", 0.625, 0.125, 0.1353], ["Sb", 0.875, 0.375, 0.1353], ["As", 0.625, 0.625, 0.1353], ["Sb", 0.875, 0.875, 0.1353], ["Ga", 0.0014, 0.0085, 0.0927], ["Ga", 0.2492, 0.2448, 0.0893], ["Ga", 0.016, 0.4956, 0.0888], ["Ga", 0.2433, 0.7452, 0.0893], ["Ga", 0.5134, 0.9991, 0.0891], ["Ga", 0.741, 0.2456, 0.0911], ["Ga", 0.5058, 0.5063, 0.0894], ["Ga", 0.74, 0.7451, 0.09], ["As", 0.1522, 0.3842, 0.0455], ["Sb", 0.3789, 0.1161, 0.0413], ["As", 0.1103, 0.874, 0.053], ["Sb", 0.3886, 0.6374, 0.0387], ["As", 0.6129, 0.3578, 0.048], ["Sb", 0.8721, 0.1266, 0.0428], ["As", 0.6324, 0.8752, 0.0447], ["Sb", 0.867, 0.6125, 0.0439], ["Ga", 0.0326, 0.2518, 0.0103], ["Ga", 0.2068, 0.0076, 0.0097], ["Ga", 0.9861, 0.7687, 0.0064], ["Ga", 0.3177, 0.4671, 0.9935], ["Ga", 0.5009, 0.2496, 0.9938], ["Ga", 0.7796, 0.9584, 0.9994], ["Ga", 0.5073, 0.7889, 0.9914], ["Ga", 0.7164, 0.4872, 0.0063], ["O", 0.3572, 0.3766, 0.8774], ["Y", 0.6168, 0.5338, 0.5356], ["O", 0.4823, 0.0951, 0.6964], ["O", 0.903, 0.6876, 0.6333], ["Si", 0.9612, 0.0323, 0.7703], ["Y", 0.8349, 0.3445, 0.7612], ["Y", 0.1373, 0.0957, 0.9253], ["O", 0.2597, 0.7156, 0.6734], ["Si", 0.2605, 0.2845, 0.883], ["O", 0.8351, 0.8439, 0.5739], ["O", 0.3328, 0.7504, 0.5779], ["O", 0.876, 0.8461, 0.9777], ["O", 0.8465, 0.3011, 0.8277], ["O", 0.499, 0.5449, 0.9066], ["O", 0.6213, 0.8636, 0.8792], ["O", 0.2727, 0.4295, 0.7192], ["O", 0.7172, 0.0291, 0.7342], ["O", 0.0104, 0.1751, 0.687], ["O", 0.5791, 0.2024, 0.9468], ["Y", 0.155, 0.8452, 0.7692], ["O", 0.7237, 0.9921, 0.9473], ["O", 0.0785, 0.7187, 0.5567], ["Y", 0.119, 0.0388, 0.6704], ["Y", 0.7561, 0.8047, 0.9182], ["O", 0.8429, 0.6865, 0.7767], ["Y", 0.287, 0.8502, 0.9101], ["Y", 0.558, 0.4283, 0.637], ["O", 0.8842, 0.3955, 0.4725], ["O", 0.1633, 0.9679, 0.8771], ["Si", 0.8463, 0.3857, 0.8671], ["O", 0.1447, 0.7037, 0.9088], ["O", 0.5184, 0.0102, 0.5657], ["Y", 0.5374, 0.3597, 0.9067], ["O", 0.4749, 0.5642, 0.6844], ["O", 0.0445, 0.5158, 0.9275], ["O", 0.6523, 0.4891, 0.9562], ["O", 0.361, 0.135, 0.7724], ["O", 0.9325, 0.328, 0.6324], ["O", 0.6927, 0.9624, 0.6263], ["Y", 0.4714, 0.0187, 0.631], ["O", 0.8136, 0.2876, 0.6997], ["Y", 0.0081, 0.2024, 0.8351], ["O", 0.7477, 0.805, 0.5011], ["Y", 0.7317, 0.8495, 0.7475], ["O", 0.0071, 0.9591, 0.7324], ["O", 0.7629, 0.7791, 0.6828], ["O", 0.7421, 0.279, 0.5059], ["O", 0.6119, 0.707, 0.9588], ["O", 0.6379, 0.6009, 0.4708], ["O", 0.3631, 0.7293, 0.8706], ["O", 0.902, 0.7774, 0.8813], ["Y", 0.9928, 0.9147, 0.8545], ["O", 0.3102, 0.2559, 0.5107], ["O", 0.699, 0.5804, 0.6521], ["Si", 0.3052, 0.8458, 0.6772], ["O", 0.2033, 0.0041, 0.5528], ["O", 0.4156, 0.3646, 0.9706], ["O", 0.1885, 0.5117, 0.5458], ["Si", 0.2849, 0.2399, 0.6205], ["O", 0.2918, 0.9317, 0.6379], ["O", 0.977, 0.3493, 0.8829], ["O", 0.1168, 0.1315, 0.9917], ["O", 0.5798, 0.9369, 0.7888], ["O", 0.6151, 0.1702, 0.6255], ["O", 0.6859, 0.4605, 0.7811], ["Y", 0.3607, 0.0665, 0.5302], ["Y", 0.3616, 0.5634, 0.8509], ["O", 0.2063, 0.9528, 0.9582], ["O", 0.3174, 0.902, 0.7948], ["Si", 0.5927, 0.3577, 0.794], ["O", 0.1646, 0.3152, 0.9195], ["O", 0.863, 0.9639, 0.7983], ["O", 0.3045, 0.162, 0.8991], ["Y", 0.8901, 0.8926, 0.6313], ["Y", 0.6979, 0.077, 0.8027], ["O", 0.3715, 0.158, 0.5949], ["O", 0.0707, 0.8468, 0.6491], ["O", 0.9757, 0.3139, 0.9615], ["Y", 0.0299, 0.6331, 0.86], ["O", 0.9577, 0.1, 0.8888], ["Y", 0.653, 0.174, 0.698], ["Si", 0.1378, 0.6128, 0.9455], ["Y", 0.487, 0.5727, 0.7543], ["Y", 0.0519, 0.1119, 0.5522], ["O", 0.7017, 0.6335, 0.8937], ["O", 0.0917, 0.6704, 0.9863], ["O", 0.0262, 0.5959, 0.4962], ["O", 0.4735, 0.3866, 0.7719], ["O", 0.7561, 0.1027, 0.5671], ["O", 0.1684, 0.2603, 0.5932], ["Si", 0.4602, 0.7091, 0.5826], ["O", 0.9641, 0.4886, 0.7669], ["O", 0.3725, 0.9161, 0.4808], ["Y", 0.3574, 0.406, 0.5467], ["Si", 0.1392, 0.6279, 0.5245], ["O", 0.4667, 0.5746, 0.5979], ["O", 0.3254, 0.616, 0.78], ["O", 0.2528, 0.5427, 0.9511], ["Y", 0.7153, 0.6065, 0.8254], ["Y", 0.3824, 0.2646, 0.7217], ["O", 0.1689, 0.5282, 0.8348], ["O", 0.1265, 0.5247, 0.6397], ["Y", 0.7793, 0.158, 0.9163], ["O", 0.347, 0.3687, 0.6226], ["O", 0.552, 0.7119, 0.5448], ["Y", 0.0517, 0.4072, 0.5935], ["O", 0.0731, 0.0324, 0.8028], ["Si", 0.8074, 0.6538, 0.6658], ["O", 0.6559, 0.2454, 0.7726], ["Si", 0.9045, 0.2348, 0.6659], ["Y", 0.5446, 0.006, 0.9123], ["Y", 0.5687, 0.7198, 0.6731], ["O", 0.5838, 0.3565, 0.8426], ["O", 0.794, 0.4711, 0.5445], ["O", 0.0203, 0.0258, 0.6098], ["O", 0.6755, 0.1035, 0.8696], ["O", 0.9223, 0.1652, 0.7731], ["Y", 0.4299, 0.9794, 0.7457], ["O", 0.2414, 0.918, 0.7132], ["Y", 0.1846, 0.8534, 0.5876], ["Si", 0.725, 0.0924, 0.6144], ["O", 0.1859, 0.2441, 0.8428], ["Si", 0.9337, 0.6145, 0.7499], ["O", 0.5517, 0.3684, 0.5693], ["O", 0.9868, 0.9624, 0.5085], ["O", 0.5371, 0.3236, 0.6891], ["O", 0.4389, 0.8546, 0.6895], ["Si", 0.0426, 0.3779, 0.9256], ["O", 0.4069, 0.9666, 0.8708], ["O", 0.0627, 0.6702, 0.7409], ["O", 0.0714, 0.7775, 0.8214], ["Y", 0.2863, 0.0604, 0.8317], ["O", 0.8857, 0.597, 0.7029], ["O", 0.8618, 0.5153, 0.8533], ["O", 0.5278, 0.1023, 0.492], ["O", 0.467, 0.4735, 0.5004], ["Si", 0.6095, 0.5975, 0.9278], ["O", 0.7592, 0.3428, 0.9013], ["O", 0.2292, 0.7005, 0.4981], ["Y", 0.0637, 0.6742, 0.668], ["Y", 0.3014, 0.5219, 0.6615], ["O", 0.2626, 0.1873, 0.6658], ["O", 0.5976, 0.7248, 0.7398], ["Y", 0.6527, 0.8739, 0.5596], ["O", 0.5288, 0.7993, 0.6132], ["O", 0.4462, 0.8847, 0.9541], ["Y", 0.6059, 0.1931, 0.5444], ["Y", 0.9236, 0.7937, 0.5215], ["O", 0.8214, 0.1271, 0.6484], ["O", 0.5354, 0.6331, 0.8194], ["Y", 0.4849, 0.8223, 0.8343], ["Si", 0.8485, 0.3645, 0.5213], ["O", 0.9556, 0.3053, 0.5436], ["Y", 0.1788, 0.5187, 0.7691], ["O", 0.1196, 0.1386, 0.4819]]}, "structure_after_r2scan": {"lattice_angstrom": [[11.814, 0.0, 0.0], [0.0, 11.814, 0.0], [0.0, 0.0, 32.747]], "sites_fractional": [["Ga", 0.0362, 0.0165, 0.456], ["Ga", 0.2296, 0.2334, 0.4594], ["Ga", 0.9905, 0.4977, 0.4498], ["Ga", 0.2855, 0.7947, 0.4572], ["Ga", 0.4877, 0.9963, 0.4488], ["Ga", 0.7698, 0.2877, 0.4464], ["Ga", 0.517, 0.5168, 0.4481], ["Ga", 0.7052, 0.7331, 0.4523], ["As", 0.1279, 0.377, 0.4118], ["Sb", 0.3675, 0.135, 0.4052], ["As", 0.1355, 0.8815, 0.4094], ["Sb", 0.374, 0.638, 0.4078], ["As", 0.6248, 0.3808, 0.4043], ["Sb", 0.878, 0.1212, 0.4108], ["As", 0.6153, 0.8744, 0.4065], ["Sb", 0.8704, 0.6378, 0.4068], ["Ga", 0.01, 0.25, 0.3638], ["Ga", 0.2418, 0.0037, 0.3608], ["Ga", 0.0141, 0.7552, 0.3628], ["Ga", 0.2414, 0.5025, 0.3637], ["Ga", 0.5103, 0.2507, 0.3608], ["Ga", 0.7409, 0.0003, 0.363], ["Ga", 0.508, 0.7493, 0.3597], ["Ga", 0.7443, 0.5059, 0.3605], ["As", 0.125, 0.125, 0.3157], ["Sb", 0.375, 0.375, 0.3157], ["As", 0.125, 0.625, 0.3157], ["Sb", 0.375, 0.875, 0.3157], ["As", 0.625, 0.125, 0.3157], ["Sb", 0.875, 0.375, 0.3157], ["As", 0.625, 0.625, 0.3157], ["Sb", 0.875, 0.875, 0.3157], ["Ga", 0.0087, 0.0, 0.2706], ["Ga", 0.2413, 0.25, 0.2706], ["Ga", 0.0087, 0.5, 0.2706], ["Ga", 0.2413, 0.75, 0.2706], ["Ga", 0.5087, 0.0, 0.2706], ["Ga", 0.7413, 0.25, 0.2706], ["Ga", 0.5087, 0.5, 0.2706], ["Ga", 0.7413, 0.75, 0.2706], ["As", 0.125, 0.375, 0.2255], ["Sb", 0.375, 0.125, 0.2255], ["As", 0.125, 0.875, 0.2255], ["Sb", 0.375, 0.625, 0.2255], ["As", 0.625, 0.375, 0.2255], ["Sb", 0.875, 0.125, 0.2255], ["As", 0.625, 0.875, 0.2255], ["Sb", 0.875, 0.625, 0.2255], ["Ga", 0.0087, 0.25, 0.1804], ["Ga", 0.2413, 0.0, 0.1804], ["Ga", 0.0087, 0.75, 0.1804], ["Ga", 0.2413, 0.5, 0.1804], ["Ga", 0.5087, 0.25, 0.1804], ["Ga", 0.7413, 0.0, 0.1804], ["Ga", 0.5087, 0.75, 0.1804], ["Ga", 0.7413, 0.5, 0.1804], ["As", 0.125, 0.125, 0.1353], ["Sb", 0.375, 0.375, 0.1353], ["As", 0.125, 0.625, 0.1353], ["Sb", 0.375, 0.875, 0.1353], ["As", 0.625, 0.125, 0.1353], ["Sb", 0.875, 0.375, 0.1353], ["As", 0.625, 0.625, 0.1353], ["Sb", 0.875, 0.875, 0.1353], ["Ga", 0.0024, 0.0065, 0.0917], ["Ga", 0.2493, 0.2445, 0.0887], ["Ga", 0.0161, 0.495, 0.0884], ["Ga", 0.2442, 0.7433, 0.0886], ["Ga", 0.5137, 0.9988, 0.0886], ["Ga", 0.7417, 0.2438, 0.0903], ["Ga", 0.5066, 0.5053, 0.0888], ["Ga", 0.7396, 0.7441, 0.0895], ["As", 0.1519, 0.3828, 0.0436], ["Sb", 0.3767, 0.1124, 0.0401], ["As", 0.1096, 0.8695, 0.0513], ["Sb", 0.3878, 0.6331, 0.037], ["As", 0.6093, 0.3521, 0.0467], ["Sb", 0.8721, 0.1239, 0.0409], ["As", 0.6318, 0.8731, 0.043], ["Sb", 0.8642, 0.6086, 0.0431], ["Ga", 0.034, 0.2472, 0.0083], ["Ga", 0.2055, 0.0029, 0.0073], ["Ga", 0.9836, 0.7622, 0.0051], ["Ga", 0.3151, 0.4624, 0.9911], ["Ga", 0.4965, 0.2444, 0.9911], ["Ga", 0.7806, 0.9537, 0.9971], ["Ga", 0.5072, 0.7828, 0.9894], ["Ga", 0.7155, 0.4797, 0.0054], ["O", 0.3558, 0.3705, 0.8732], ["Y", 0.6147, 0.5319, 0.5352], ["O", 0.484, 0.0822, 0.693], ["O", 0.903, 0.6754, 0.6308], ["Si", 0.9602, 0.0217, 0.7669], ["Y", 0.8333, 0.3349, 0.7586], ["Y", 0.1379, 0.09, 0.9224], ["O", 0.2584, 0.7047, 0.6713], ["Si", 0.2593, 0.2781, 0.8786], ["O", 0.8409, 0.8332, 0.5705], ["O", 0.3356, 0.7442, 0.5745], ["O", 0.8768, 0.8421, 0.975], ["O", 0.8466, 0.2911, 0.8248], ["O", 0.5008, 0.5359, 0.9036], ["O", 0.6221, 0.8549, 0.8773], ["O", 0.2682, 0.4148, 0.7177], ["O", 0.7161, 0.0176, 0.7306], ["O", 0.0133, 0.1638, 0.6848], ["O", 0.5725, 0.1938, 0.9436], ["Y", 0.1539, 0.8379, 0.767], ["O", 0.7238, 0.9858, 0.9447], ["O", 0.0823, 0.7126, 0.5538], ["Y", 0.1209, 0.0277, 0.6673], ["Y", 0.7561, 0.796, 0.9167], ["O", 0.8422, 0.6762, 0.7744], ["Y", 0.2873, 0.8441, 0.9079], ["Y", 0.5552, 0.4195, 0.6344], ["O", 0.8824, 0.392, 0.47], ["O", 0.1642, 0.9617, 0.8739], ["Si", 0.8458, 0.3755, 0.8643], ["O", 0.1423, 0.6984, 0.906], ["O", 0.521, 0.0051, 0.5627], ["Y", 0.5341, 0.3503, 0.9039], ["O", 0.4722, 0.5519, 0.6817], ["O", 0.0446, 0.5089, 0.924], ["O", 0.6516, 0.4803, 0.9551], ["O", 0.3643, 0.1225, 0.7692], ["O", 0.9397, 0.3183, 0.6303], ["O", 0.7012, 0.9527, 0.623], ["Y", 0.4734, 0.0069, 0.6279], ["O", 0.816, 0.2772, 0.6967], ["Y", 0.0078, 0.193, 0.8315], ["O", 0.7515, 0.8072, 0.4978], ["Y", 0.7306, 0.8386, 0.7443], ["O", 0.0049, 0.948, 0.7288], ["O", 0.7624, 0.7684, 0.6793], ["O", 0.7426, 0.2738, 0.5038], ["O", 0.6103, 0.6991, 0.9566], ["O", 0.6389, 0.5989, 0.4694], ["O", 0.3615, 0.7228, 0.8678], ["O", 0.8976, 0.7679, 0.8771], ["Y", 0.9927, 0.9056, 0.8521], ["O", 0.3128, 0.2488, 0.5077], ["O", 0.6993, 0.5679, 0.6502], ["Si", 0.3045, 0.8347, 0.675], ["O", 0.2066, 0.996, 0.5495], ["O", 0.4121, 0.3593, 0.9676], ["O", 0.1915, 0.5052, 0.5427], ["Si", 0.2879, 0.2332, 0.6177], ["O", 0.2929, 0.9212, 0.6356], ["O", 0.9761, 0.3394, 0.8802], ["O", 0.1186, 0.1281, 0.9884], ["O", 0.5823, 0.9243, 0.7861], ["O", 0.6201, 0.1592, 0.6224], ["O", 0.6834, 0.4507, 0.7793], ["Y", 0.3634, 0.0598, 0.5275], ["Y", 0.3594, 0.5567, 0.8485], ["O", 0.2057, 0.9483, 0.9554], ["O", 0.3182, 0.8922, 0.7919], ["Si", 0.5917, 0.3458, 0.7912], ["O", 0.1644, 0.3089, 0.9152], ["O", 0.8621, 0.9539, 0.795], ["O", 0.3043, 0.1557, 0.8944], ["Y", 0.8911, 0.8794, 0.6285], ["Y", 0.6985, 0.0662, 0.7998], ["O", 0.3751, 0.152, 0.5922], ["O", 0.071, 0.8356, 0.6467], ["O", 0.978, 0.3076, 0.9588], ["Y", 0.0273, 0.625, 0.8579], ["O", 0.9574, 0.0908, 0.8848], ["Y", 0.6538, 0.1638, 0.6945], ["Si", 0.1358, 0.6074, 0.9428], ["Y", 0.4902, 0.5623, 0.7523], ["Y", 0.0553, 0.1021, 0.5489], ["O", 0.7031, 0.624, 0.8925], ["O", 0.0871, 0.6638, 0.9832], ["O", 0.0265, 0.5899, 0.4943], ["O", 0.4741, 0.3746, 0.7682], ["O", 0.7569, 0.09, 0.5631], ["O", 0.1735, 0.255, 0.5896], ["Si", 0.4655, 0.7101, 0.5792], ["O", 0.9629, 0.4778, 0.7648], ["O", 0.3733, 0.9131, 0.4777], ["Y", 0.3576, 0.3969, 0.5438], ["Si", 0.1414, 0.6217, 0.5218], ["O", 0.485, 0.5766, 0.5944], ["O", 0.3269, 0.5998, 0.778], ["O", 0.2524, 0.5396, 0.9483], ["Y", 0.7155, 0.5991, 0.8243], ["Y", 0.3835, 0.2523, 0.7191], ["O", 0.1666, 0.5205, 0.8328], ["O", 0.1269, 0.5162, 0.6369], ["Y", 0.7812, 0.1483, 0.9131], ["O", 0.3492, 0.3632, 0.6204], ["O", 0.5547, 0.7166, 0.5408], ["Y", 0.0542, 0.3999, 0.5903], ["O", 0.0725, 0.0205, 0.7991], ["Si", 0.8072, 0.6425, 0.6634], ["O", 0.6561, 0.2349, 0.7691], ["Si", 0.9087, 0.2253, 0.6636], ["Y", 0.5454, 0.9996, 0.9105], ["Y", 0.5667, 0.707, 0.6691], ["O", 0.5806, 0.3402, 0.8396], ["O", 0.7915, 0.4671, 0.5419], ["O", 0.0278, 0.0127, 0.6062], ["O", 0.6775, 0.0922, 0.8666], ["O", 0.9219, 0.155, 0.7697], ["Y", 0.433, 0.9663, 0.7429], ["O", 0.2408, 0.9084, 0.7106], ["Y", 0.1845, 0.847, 0.5853], ["Si", 0.7309, 0.0829, 0.6111], ["O", 0.1855, 0.2373, 0.8382], ["Si", 0.9335, 0.6042, 0.7479], ["O", 0.5498, 0.3615, 0.5671], ["O", 0.9897, 0.957, 0.5056], ["O", 0.537, 0.3108, 0.6858], ["O", 0.4379, 0.8409, 0.6873], ["Si", 0.0426, 0.3708, 0.9225], ["O", 0.4082, 0.9594, 0.8682], ["O", 0.0624, 0.6593, 0.739], ["O", 0.071, 0.7684, 0.8188], ["Y", 0.2884, 0.0516, 0.8288], ["O", 0.8854, 0.5873, 0.7008], ["O", 0.8607, 0.5049, 0.8504], ["O", 0.5311, 0.0977, 0.4892], ["O", 0.4679, 0.47, 0.4989], ["Si", 0.6098, 0.588, 0.9263], ["O", 0.7571, 0.3328, 0.898], ["O", 0.2289, 0.6926, 0.4938], ["Y", 0.0627, 0.6637, 0.6659], ["Y", 0.2969, 0.5083, 0.662], ["O", 0.264, 0.179, 0.6625], ["O", 0.5963, 0.7143, 0.7355], ["Y", 0.6598, 0.8729, 0.5558], ["O", 0.5299, 0.8004, 0.6108], ["O", 0.4468, 0.8765, 0.9509], ["Y", 0.607, 0.1863, 0.5424], ["Y", 0.9275, 0.7871, 0.5175], ["O", 0.8282, 0.1191, 0.6441], ["O", 0.5364, 0.6264, 0.8168], ["Y", 0.4868, 0.8145, 0.8329], ["Si", 0.8478, 0.3612, 0.5189], ["O", 0.956, 0.3023, 0.5406], ["Y", 0.177, 0.5068, 0.7677], ["O", 0.1211, 0.1334, 0.479]]}, "definitions": "The barrier for holes is the channel's valence edge less the insulator's, and that for electrons is the insulator's conduction edge less the channel's. By our own rule, the glass's valence edge passes over one filled level for every 20 anions, which in oxides usually puts it 0.2 to 0.7 eV under the highest, and with nitrogen can put it further. Its conduction edge passes over up to as many empty levels that are spread over fewer than ten atoms.", "run_times": ["r²SCAN and HSE06 on the channel's crystal in our DFT code (8 atoms): 91 s on 16 vCPUs (AMD EPYC).", "melt, quench and vibrations of the glass with PET-MAD, 6 runs (106 atoms): 1,943 to 2,225 s each on 4 vCPUs (AMD EPYC).", "r²SCAN relaxation of the glass in our DFT code, 6 runs (106 atoms): 108 to 1,017 s each on 16 vCPUs (AMD EPYC, Intel Xeon).", "levels of the glass in our DFT code, once with HSE06 and twice with dielectric-dependent PBE0, 6 runs (106 atoms): 289 to 596 s each on 16 vCPUs (AMD EPYC, Intel Xeon).", "melt and quench of the insulator on the channel with PET-MAD, 10 runs (243 atoms): 502 to 1,318 s each on 16 vCPUs (AMD EPYC, Intel Xeon).", "r²SCAN relaxation of the stack in our DFT code, 10 runs (243 atoms): 240 to 669 s each on 16 vCPUs (AMD EPYC, Intel Xeon)."]}